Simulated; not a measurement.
{"formula": "Au3Cd", "space_group": "Pm-3m", "property": "plasma frequency and Fermi velocity", "method": {"name": "r²SCAN", "program": "The DFT code and BoltzTraP2 26.3.1", "known_error": "In our tests on 28 metals, its plasma frequencies missed the measured ones by 13% in the median and were mostly too high, most of all in the magnets Fe and FeSn, at 1.7 and 2.6 times the measured."}, "notes": ["BoltzTraP2 interpolated the bands from 110 irreducible k-points. The sums over the Fermi surface are at 300 K, without spin–orbit coupling. The plasma frequency is Drude's, unscreened. All electrons are taken to have one mean free path λ, which isn't calculated. Correlations that make electrons heavier are left out."], "values": {"plasma_frequency_eV": 8.56, "rms_fermi_velocity_1e5_m_per_s": 13.2, "resistivity_times_mean_free_path_1e-16_ohm_m2": 9.04}, "structure": {"cell": {"a": 4.162}, "sites": [["Au", "3c", 0, 0.5, 0.5], ["Cd", "1a", 0, 0, 0]], "relaxed_in": "r²SCAN", "starting_structure": "a calculated one from the Materials Project"}, "ground_state": {"method": "r²SCAN", "program": "dft", "energy_above_hull_meV_per_atom": 0, "magnetic_order": "none"}, "notes_on_the_results": {"notes": ["On their own k-mesh, these sums have 0.29 states per eV and atom at the Fermi level."]}, "run_times": {"this_property": ["r²SCAN single point with band energies, 3 runs (4 atoms, 686 k-points): from 7 s (bands at 56 k-points) to 13 s (bands at 320 k-points) on 4 vCPUs (AMD EPYC), summing to 28 s.", "BoltzTraP2, band interpolation and Boltzmann transport, 2 runs (4 atoms, 3 bands): 8 s (56 irreducible k-points) and 8 s (110 irreducible k-points) on 4 vCPUs (AMD EPYC).", "Together these used 2.9 vCPU-minutes."]}}